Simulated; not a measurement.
{"formula": "Y2Cu2P3", "space_group": "C2/m", "property": "electric field gradients and quadrupole couplings", "method": {"name": "r²SCAN", "program": "dft", "known_error": "In our tests on 74 crystals, 83 quadrupole couplings of various elements lay typically 10% from the measured ones, and within 25% four times in five, though small ones can be far off."}, "notes": ["The gradients are for atoms at rest. Vzz is the tensor's principal value of largest size. A coupling is the size of eQVzz/h, for the isotope's tabulated quadrupole moment Q (Stone, IAEA, INDC(NDS)-0833, 2021). A site's number counts its element's sites in the structure's order."], "caution": "Some of these results are doubtful; see the notes after them.", "structure": {"cell": {"a": 14.499, "b": 3.943, "c": 10.877, "beta": 126.15}, "sites": [["Y", "4i", 0.1071, 0, 0.4422], ["Y", "4i", 0.2375, 0, 0.8422], ["Cu", "4i", 0.0858, 0, 0.1511], ["Cu", "4i", 0.4529, 0, 0.1816], ["P", "4i", 0.1133, 0, 0.9619], ["P", "4i", 0.3414, 0, 0.6927], ["P", "4i", 0.4242, 0, 0.3767]], "relaxed_in": "r²SCAN", "starting_structure": "a calculated one from the Alexandria database"}, "values": {"sites": {"Y1": {"Vzz_1e21_V_per_m2": -1.6, "asymmetry": 0.73}, "Y2": {"Vzz_1e21_V_per_m2": -4.19, "asymmetry": 0.24}, "Cu1": {"Vzz_1e21_V_per_m2": 1.71, "asymmetry": 0.05, "Vzz_axis": "at 42° to its shortest bond (to P)", "isotope": "63Cu", "quadrupole_coupling_size_MHz": 9.08, "highest_NQR_line_MHz": 4.54}, "Cu2": {"Vzz_1e21_V_per_m2": 2.44, "asymmetry": 0.38, "Vzz_axis": "at 82° to its shortest bond (to P)", "isotope": "63Cu", "quadrupole_coupling_size_MHz": 13.0, "highest_NQR_line_MHz": 6.63}, "P1": {"Vzz_1e21_V_per_m2": 2.38, "asymmetry": 0.38}, "P2": {"Vzz_1e21_V_per_m2": -2.26, "asymmetry": 0.89}, "P3": {"Vzz_1e21_V_per_m2": 9.2, "asymmetry": 0.18}}}, "ground_state": {"method": "r²SCAN", "program": "dft", "energy_above_hull_meV_per_atom": 35, "magnetic_order": "none"}, "notes_on_the_results": {"notes": ["By Löwdin's projections, Cu1's d orbitals hold 9.72 electrons, and dxy + dx²−y² − (dxz + dyz)/2 − dz² is +0.04, with z along the axis of Vzz; Cu2's d orbitals hold 9.71 electrons, and dxy + dx²−y² − (dxz + dyz)/2 − dz² is −0.01, with z along the axis of Vzz. These counts move charge from anions to cations, so they compare only between sites with like neighbours, and to about 0.03 electron. A positive imbalance makes Vzz more positive, but uneven p orbitals, which aren't counted, often outweigh it.", "At Y1, Y2, P1, P2 and P3, a coarser mesh of k-points may change the gradient by up to a quarter, or by 0.04 × 10²¹ V/m² where it is small.", "Where the asymmetry is near 1, Vzz's sign and axis say little.", "The remaining notes are on the crystal's structure and ground state.", "The ground state's bands, in r²SCAN, touch or overlap only slightly, and that functional can close a real gap."]}, "run_times": {"this_property": ["r²SCAN single point with electric field gradients, 2 runs (14 atoms): 16 s (400 k-points) and 22 s (756 k-points) on 16 vCPUs (AMD EPYC).", "r²SCAN single point (14 atoms, 400 k-points): 20 s on 16 vCPUs (AMD EPYC).", "Together these used 15 vCPU-minutes."]}}